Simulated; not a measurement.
{"formula": "LiGaTe2", "space_group": "I-42d", "property": "spin–orbit splittings at the band edges", "method": {"name": "r²SCAN with spin–orbit coupling", "program": "dft", "known_error": "In our tests on 11 semiconductors with no atom heavier than tellurium, r²SCAN's split-off energies were typically 5% under the measured ones (in Carrier and Wei, arXiv:cond-mat/0403409), while its gaps are usually too narrow, and its spin splittings have had only one test against measurement (Sakano et al., arXiv:1205.3005)."}, "notes": ["The bands, and so the gap, were made self-consistent with spin–orbit coupling, with no atom moved.", "Coordinates of k are in the reciprocal axes of the conventional cell.", "The remaining notes are on the crystal's structure and ground state.", "The gap in r²SCAN+rVV10 is typically 20 to 30% too narrow, by our tests.", "With spin–orbit coupling a gap in r²SCAN+rVV10 is usually too narrow, so it needn't be nearer the real one than the gap without."], "structure": {"cell": {"a": 6.335, "c": 11.754}, "sites": [["Li", "4a", 0, 0, 0], ["Ga", "4b", 0, 0, 0.5], ["Te", "8d", 0.2654, 0.25, 0.125]], "relaxed_in": "r²SCAN+rVV10", "starting_structure": "a calculated one from the Materials Project"}, "values": {"r²SCAN_gap_without_the_coupling_eV": 2.05, "r²SCAN_gap_with_the_coupling_eV": 1.83, "valence_top_at": "near k = (0.01, 0, 0)", "conduction_bottom_at": "near k = (0.01, 0, 0.96)", "valence_split_off_energy_eV": 0.86, "valence_spin_splitting_meV": 7, "valence_spin_splitting_coefficient_α_eV_Å": 0.24, "conduction_spin_splitting_meV": 3}, "measured": ["The measured band gap is 2.41 eV, at an unstated temperature, taken here to be of the form with space group I-42d (quoted by Atuchin et al., RSC Advances, 2018).", "A measured gap includes the effects of vibrations and of spin–orbit coupling, which usually narrow it, and an optical one is lower again by the exciton's binding. Where the gap is indirect, a value that isn't said to be direct or indirect may be the lowest direct gap.", "Measured: band gap 2.41 eV (chalcopyrite, single crystal, 298 K).", "Measured: band gap 2.41 eV."], "ground_state": {"method": "r²SCAN+rVV10", "program": "dft", "energy_above_hull_meV_per_atom": 0, "magnetic_order": "none"}, "notes_on_the_results": {"notes": ["Without the coupling, the valence edge at Γ has three levels within 198 meV. With it, the second pair of levels there lies 144 meV lower than the first, and the third 949 meV lower. That fits one threefold level which the crystal field has split, with a split-off energy of 863 meV, though the levels' orbitals weren't examined.", "Without the coupling, the conduction edge isn't a threefold level that lies clear of the other bands, so it gets no split-off energy.", "Spins at the valence edge: the band's two branches lie 6.7 meV apart. The edge lies 0.014 Å⁻¹ from Γ, where time reversal makes them meet, and 1.6 meV higher than the band there. Near Γ they part by 2αk, with a linear coefficient α of 0.24 eV Å across [0 0 1] and next to nothing along it. The spins turn the opposite way to k as k goes round the point, in Dresselhaus's pattern. Their component along any one axis makes up at most 50% of their squared length, with each direction of k weighted by its splitting squared. Rashba's pattern makes up 0% of the spins' squared length, with the same weights.", "Spins at the conduction edge: the band's two branches lie 2.9 meV apart. The edge lies 0.026 Å⁻¹ from the zone-boundary point k = (0, 0, 1), where time reversal makes them meet, and 6.9 meV lower than the band there. That is more than the splitting, so the edge has been moved by something else, and no linear coefficient describes it."]}, "run_times": {"this_property": ["r²SCAN single point, 2 runs (8 atoms): 9 s (36 k-points) and 10 s (200 k-points) on 4 vCPUs.", "r²SCAN single point with band energies, 2 runs (8 atoms, 36 k-points): 10 s (bands at 24 k-points) and 13 s (bands at 49 k-points) on 4 vCPUs.", "r²SCAN+SOC single point with band energies (8 atoms, 36 k-points, with a search for the band edges over many further k-points): 22 s on 16 vCPUs (AMD EPYC).", "Together these used 8.7 vCPU-minutes."]}}